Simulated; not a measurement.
{"formula": "RbTl3Br4", "space_group": "Cmmm", "property": "band gap", "method": {"name": "HSE06, without phonons or spin–orbit coupling, but for the values that name the coupling", "program": "dft", "known_error": "In our tests on ten halides of Tl or Pb, HSE06 without spin–orbit coupling missed the measured gap by 0.3 eV on average, either way."}, "notes": ["The change that spin–orbit coupling makes to the gap is from HSE06 made self-consistent with it.", "In our tests on five halides of Tl or Pb, HSE06's gap with the coupling was 0.4 to 1.0 eV narrower than the measured one.", "Coordinates of k are in the reciprocal axes of the conventional cell."], "values": {"band_gap_eV": 3.09, "gap_type": "direct", "valence_top_at": "zone-boundary point k = (0, 1, 0.5)", "conduction_bottom_at": "zone-boundary point k = (0, 1, 0.5)", "least_direct_gap_eV": 3.09, "band_gap_with_spin_orbit_eV": 2.75, "least_direct_gap_with_spin_orbit_eV": 2.75}, "structure": {"cell": {"a": 9.423, "b": 13.319, "c": 4.71}, "sites": [["Rb", "2a", 0, 0, 0], ["Tl", "2b", 0.5, 0, 0], ["Tl", "4f", 0.25, 0.25, 0.5], ["Br", "4h", 0.2542, 0, 0.5], ["Br", "4i", 0, 0.2518, 0]], "relaxed_in": "r²SCAN+rVV10", "starting_structure": "a calculated one from the Alexandria database"}, "ground_state": {"method": "r²SCAN+rVV10", "program": "dft", "energy_above_hull_meV_per_atom": 29, "band_gap_eV": 2.67, "band_gap_with_spin_orbit_eV": 2.33, "magnetic_order": "none"}, "notes_on_the_results": {"notes": ["The valence bands are as high at Γ, to within 0.01 eV."]}, "run_times": {"this_property": ["HSE06 single point with band energies, 2 runs (8 atoms): 6 s (12 k-points, bands at 1 k-point) and 9 s (45 k-points, bands at 3 k-points) on 16 vCPUs (AMD EPYC).", "HSE06+SOC single point with band energies (8 atoms, 12 k-points, bands at 1 k-point): 24 s on 16 vCPUs (AMD EPYC).", "Together these used 10 vCPU-minutes."]}}